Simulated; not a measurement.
{"formula": "CrTi3V2(PO4)6", "space_group": "R3", "property": "electric field gradients and quadrupole couplings", "method": {"name": "r²SCAN+U (U = 1 eV on Cr, 1.4 eV on Ti and 1 eV on V)", "program": "dft", "known_error": "In our tests on 74 crystals, none a known magnet or with a U, 83 quadrupole couplings lay typically 10% from the measured ones, but small ones can be far off, and in four salts with nearly degenerate d orbitals Fe's Mössbauer splittings were mostly 1.6 to 3 times too large."}, "notes": ["The gradients are for atoms at rest. Vzz is the tensor's principal value of largest size. A coupling is the size of eQVzz/h, for the isotope's tabulated quadrupole moment Q (Stone, IAEA, INDC(NDS)-0833, 2021). A site's number counts its element's sites in the structure's order.", "The gradients are those of the magnetic state, whose order, uneven filling of the orbitals or slight distortion can give a site a gradient or an asymmetry that the structure's symmetry forbids. Where it makes a site's atoms differ, the largest is given. An NQR line leaves out the hyperfine field of that order, which would split it.", "The remaining notes are on the crystal's structure and ground state.", "In our tests on oxides, the gap in r²SCAN with a U missed measured ones by 0.5 eV on average, and was about as often too wide as too narrow.", "r²SCAN+U can choose the wrong magnetic order, or give one to a crystal that really has none."], "caution": "The crystal's structure or ground state is in some doubt; see the notes after the results.", "values": {"sites": {"Cr": {"Vzz_1e21_V_per_m2": 0.5, "asymmetry": 0.0, "isotope": "53Cr", "quadrupole_coupling_size_MHz": 1.81, "highest_NQR_line_MHz": 0.905}, "Ti1": {"Vzz_1e21_V_per_m2": 0.119, "asymmetry": 0.0, "isotope": "49Ti", "quadrupole_coupling_size_MHz": 0.713, "highest_NQR_line_MHz": 0.153}, "Ti2": {"Vzz_1e21_V_per_m2": -0.31, "asymmetry": 0.0, "isotope": "49Ti", "quadrupole_coupling_size_MHz": 1.84, "highest_NQR_line_MHz": 0.395}, "Ti3": {"Vzz_1e21_V_per_m2": -8.12, "asymmetry": 0.0, "isotope": "49Ti", "quadrupole_coupling_size_MHz": 48.5, "highest_NQR_line_MHz": 10.4}, "V1": {"Vzz_1e21_V_per_m2": -1.1, "asymmetry": 0.0, "Vzz_axis": "along c", "isotope": "51V", "quadrupole_coupling_size_MHz": 1.38, "highest_NQR_line_MHz": 0.295}, "V2": {"Vzz_1e21_V_per_m2": -0.74, "asymmetry": 0.0, "Vzz_axis": "along c", "isotope": "51V", "quadrupole_coupling_size_MHz": 0.927, "highest_NQR_line_MHz": 0.199}, "P1": {"Vzz_1e21_V_per_m2": -2.3, "asymmetry": 0.42}, "P2": {"Vzz_1e21_V_per_m2": -2.12, "asymmetry": 0.41}, "O1": {"Vzz_1e21_V_per_m2": 9.32, "asymmetry": 0.03, "isotope": "17O", "quadrupole_coupling_size_MHz": 5.77, "highest_NQR_line_MHz": 1.73}, "O2": {"Vzz_1e21_V_per_m2": 9.55, "asymmetry": 0.04, "isotope": "17O", "quadrupole_coupling_size_MHz": 5.91, "highest_NQR_line_MHz": 1.77}, "O3": {"Vzz_1e21_V_per_m2": 9.58, "asymmetry": 0.6, "isotope": "17O", "quadrupole_coupling_size_MHz": 5.93, "highest_NQR_line_MHz": 1.68}, "O4": {"Vzz_1e21_V_per_m2": 9.69, "asymmetry": 0.45, "isotope": "17O", "quadrupole_coupling_size_MHz": 6.0, "highest_NQR_line_MHz": 1.74}, "O5": {"Vzz_1e21_V_per_m2": 10.7, "asymmetry": 0.18, "isotope": "17O", "quadrupole_coupling_size_MHz": 6.64, "highest_NQR_line_MHz": 1.98}, "O6": {"Vzz_1e21_V_per_m2": 9.73, "asymmetry": 0.05, "isotope": "17O", "quadrupole_coupling_size_MHz": 6.03, "highest_NQR_line_MHz": 1.81}, "O7": {"Vzz_1e21_V_per_m2": 9.51, "asymmetry": 0.64, "isotope": "17O", "quadrupole_coupling_size_MHz": 5.89, "highest_NQR_line_MHz": 1.65}, "O8": {"Vzz_1e21_V_per_m2": 9.72, "asymmetry": 0.73, "isotope": "17O", "quadrupole_coupling_size_MHz": 6.02, "highest_NQR_line_MHz": 1.67}}}, "structure": {"cell": {"a": 8.58, "c": 20.632}, "sites": [["Cr", "3a", 0, 0, -0.002], ["Ti", "3a", 0, 0, 0.2132], ["Ti", "3a", 0, 0, 0.5042], ["Ti", "3a", 0, 0, 0.7174], ["V", "3a", 0, 0, 0.3586], ["V", "3a", 0, 0, 0.8573], ["P", "9b", 0.0049, 0.2928, 0.1065], ["P", "9b", 0.0008, 0.7044, 0.6099], ["O", "9b", 0.0014, 0.7989, 0.6714], ["O", "9b", 0.0175, 0.1952, 0.1672], ["O", "9b", 0.0123, 0.833, 0.2802], ["O", "9b", 0.0248, 0.1938, 0.7833], ["O", "9b", 0.1349, 0.4752, 0.7121], ["O", "9b", 0.1484, 0.675, 0.2167], ["O", "9b", 0.1699, 0.4862, 0.1032], ["O", "9b", 0.1695, 0.6876, 0.6001]], "relaxed_in": "r²SCAN+U (U = 1 eV on Cr, 1.4 eV on Ti and 1 eV on V)", "starting_structure": "a calculated one from the Materials Project"}, "ground_state": {"method": "r²SCAN+U", "program": "dft", "energy_above_hull_meV_per_atom": 8, "magnetic_order": "ferrimagnetic", "kind_of_order_is_decided_in_this_method": false}, "notes_on_the_results": {"notes": ["By Löwdin's projections, V1's d orbitals hold 3.44 electrons, and dxy + dx²−y² − (dxz + dyz)/2 − dz² is +0.17, with z along the axis of Vzz; V2's d orbitals hold 3.47 electrons, and dxy + dx²−y² − (dxz + dyz)/2 − dz² is +0.12, with z along the axis of Vzz. These counts move charge from anions to cations, so they compare only between sites with like neighbours, and to about 0.03 electron. A positive imbalance makes Vzz more positive, but uneven p orbitals, which aren't counted, often outweigh it.", "The remaining notes are on the crystal's structure and ground state.", "The magnetic order is undecided, since the lowest states are too close to rank with confidence.", "The electrons with a U may settle in several states, and this is the lowest that a search found in this cell."]}, "run_times": {"this_property": ["r²SCAN+U single point with electric field gradients (36 atoms, 128 k-points, spin-polarised): 65 s on 16 vCPUs (AMD EPYC).", "r²SCAN+U single point (36 atoms, 128 k-points, spin-polarised): 77 s on 16 vCPUs (AMD EPYC).", "Together these used 38 vCPU-minutes."]}}